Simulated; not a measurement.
{"formula": "Cs2BeO2", "space_group": "P2_1/c", "property": "relaxed structure and formation energy", "method": {"name": "r²SCAN", "program": "dft", "known_error": "On oxides and halides in our tests, it missed measured formation enthalpies by 0.07 eV per atom and volumes by 1% on average. Its competing phases and elements may have used any of our builds. Put on one zero, their energies agreed within 0.13 meV per atom in nine of ten, but about one magnetic run in fifty ended in another state."}, "notes": ["The hull is built from a list of measured and predicted phases of these elements, in the same method. Most of those were relaxed by a learned potential and then loosely by DFT, which in a few left the potential's cell as it was.", "A label such as Cs1 counts that element's sites, in the structure's order.", "The formation energy is relative to bcc Cs, hcp Be and O₂ molecules.", "The relaxed crystal is itself among the listed phases, one from the Materials Project.", "The gap in r²SCAN is typically 20 to 30% too narrow, by our tests."], "values": {"formation_energy_eV_per_atom": -1.956, "energy_above_hull_meV_per_atom": 0, "cohesive_energy_eV_per_atom": 4.13, "band_gap_eV": 3.34, "gap_is_direct": false, "least_direct_gap_eV": 3.38, "density_g_per_cm3": 4.59, "volume_Å3_per_atom": 22.22, "magnetic_order": "none", "dimensions_of_bonding": 3, "is_polar": false, "nearest_neighbours_Å": {"Be–O": 1.5, "Cs–O": 2.89}, "neighbours": {"Cs1": "5 O (4 at 2.92 to 3.18 and 1 at 3.61 Å) and 2 Be at 3.30 and 3.61 Å [1 more O at 3.89 Å]", "Cs2": "5 O at 2.89 to 3.62 Å and 2 Be at 3.19 and 3.38 Å [1 more O at 4.10 Å]", "Be": "3 O (1 at 1.50, 1 at 1.59 and 1 at 1.60 Å) [distorted BeO₃ trigonal plane]", "O1": "1 Be at 1.50 Å and 5 Cs at 2.89 to 3.28 Å", "O2": "2 Be at 1.59 and 1.60 Å (80° apart) and 5 Cs (3 at 2.95 to 3.18 and 2 at 3.61 to 3.62 Å)"}, "shortest_distances_of_other_pairs_Å": {"Be–Be": 2.04, "Cs–Cs": 3.73}, "lowest_mixture_of_other_formulas": [{"formula": "Cs4Be3O5", "space_group": "C2/c", "share_of_atoms": 0.6, "formation_energy_eV_per_atom": -2.132, "structure_is_by_analogy": true}, {"formula": "Cs4BeO3", "space_group": "P2_1/c", "share_of_atoms": 0.4, "formation_energy_eV_per_atom": -1.638, "structure_is_by_analogy": true}], "energy_above_that_mixture_meV_per_atom": -22}, "structure": {"cell": {"a": 8.245, "b": 6.071, "c": 11.909, "beta": 131.8}, "sites": [["Cs", "4e", 0.1182, 0.0432, 0.2242], ["Cs", "4e", 0.3037, 0.5897, 0.1213], ["Be", "4e", 0.4091, 0.0554, 0.0239], ["O", "4e", 0.2778, 0.1224, 0.0641], ["O", "4e", 0.3368, 0.5828, 0.3833]], "relaxed_in": "r²SCAN", "before_relaxation": {"source": "a calculated one from the Materials Project", "space_group": "P2_1/c", "cell": {"a": 8.138, "b": 6.127, "c": 11.734, "beta": 131.13}, "sites": [["Cs", "4e", 0.1209, 0.0506, 0.2277], ["Cs", "4e", 0.3015, 0.6024, 0.1207], ["Be", "4e", 0.4055, 0.0639, 0.0208], ["O", "4e", 0.2699, 0.1412, 0.0582], ["O", "4e", 0.3419, 0.602, 0.3922]]}}, "notes_on_the_results": {"notes": ["DFT reaches this structure both by itself and after a learned potential has taken the relaxation's first steps. No distortion of lower symmetry was looked for, except any that an order of spins or orbitals brings, so the crystal may be unstable against one.", "Through its 3 O, Be shares an edge with 1 Be. That count leaves out Cs.", "Learned potentials relaxed some other structures of this formula and put them higher, and DFT didn't calculate them. The nearest is in space group I4/mmm, and is estimated to lie about 90 meV per atom higher.", "No moments survive from a start with parallel spins.", "The band gap is indirect, from the zone-boundary point k = (0.5, 0, 0) to Γ. The least direct gap lies at Γ. Here k is in the reciprocal axes of the conventional cell."]}, "run_times": {"relaxation_and_ground_state": ["r²SCAN single point, 3 runs (20 atoms): from 19 s (24 k-points, spin-polarised) to 48 s (90 k-points) on 4 vCPUs (Intel Xeon), summing to 96 s.", "r²SCAN relaxation, 3 runs (20 atoms): from 18 s to 37 s (both of those: 24 k-points, 6 steps) on 4 vCPUs (Intel Xeon), summing to 77 s.", "r²SCAN single point with band energies, 2 runs (20 atoms, 24 k-points): 23 s (bands at 20 k-points) and 39 s (bands at 73 k-points) on 4 vCPUs (Intel Xeon 6975P-C).", "Together these used 16 vCPU-minutes."]}}